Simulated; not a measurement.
{"formula": "Li2ZnSiO4", "space_group": "Pmn2_1", "property": "band gap under pressure", "method": {"name": "r²SCAN, from cells of slightly less and more volume with the shape and atoms relaxed, at 0 K", "program": "dft", "known_error": "In our tests of r²SCAN on nine mostly stiff crystals without moments, the gap's dE/d ln V was on average 1.0 eV from the measured one and its dE/dP 7 meV per GPa, though a soft crystal's error per GPa can be many times that."}, "notes": ["The remaining notes are on the crystal's structure and ground state.", "The gap in r²SCAN is typically 20 to 30% too narrow, by our tests."], "values": {"gap_slope_with_pressure_meV_per_GPa": 49.9, "gap_slope_with_log_volume_eV": -5.04, "least_direct_gap_slope_with_log_volume_eV": -5.52, "hydrostatic_bulk_modulus_GPa": 101}, "structure": {"cell": {"a": 6.073, "b": 5.366, "c": 4.938}, "sites": [["Li", "4b", 0.2485, 0.1672, 0], ["Zn", "2a", 0, 0.3391, 0.4978], ["Si", "2a", 0, 0.6723, 0.9934], ["O", "2a", 0, 0.3826, 0.0996], ["O", "2a", 0, 0.6738, 0.6625], ["O", "4b", 0.22, 0.8187, 0.1031]], "relaxed_in": "r²SCAN", "starting_structure": "a calculated one from the Materials Cloud three-dimensional crystals database, as copied in the data set Massive Atomic Diversity"}, "ground_state": {"method": "r²SCAN", "program": "dft", "energy_above_hull_meV_per_atom": 0, "band_gap_eV": 4.63, "magnetic_order": "none"}, "notes_on_the_results": {"notes": ["With 2% less and more volume (steps of 0.02 in ln V), and the shape and atoms relaxed, the pressure changes by +2.11 and −1.93 GPa, which is a bulk modulus of 101 GPa. Each 1% of volume changes a by 0.21%, b by 0.44% and c by 0.36%.", "The r²SCAN gap changes by +102 meV when squeezed and by −100 meV when stretched, so dE/d ln V is −5.04 eV and dE/dP is 49.9 meV per GPa.", "The least direct gap changes by +112 meV when squeezed and by −109 meV when stretched, so its dE/d ln V is −5.52 eV and its dE/dP is 54.6 meV per GPa."]}, "run_times": {"this_property": ["r²SCAN relaxation in a fixed cell, 6 runs (16 atoms, 240 k-points): from 11 s (1 step) to 19 s (5 steps) on 16 vCPUs (AMD EPYC), summing to 93 s.", "r²SCAN single point with band energies, 3 runs (16 atoms): from 10 s (72 k-points, bands at 55 k-points) to 21 s (72 k-points, bands at 58 k-points) on 4 vCPUs (AMD EPYC), summing to 41 s.", "Together these used 28 vCPU-minutes."]}}